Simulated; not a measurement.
{"formula": "CoTi(PO4)2", "space_group": "P-1", "property": "infrared spectrum", "method": {"name": "r²SCAN+U (U = 2.3 eV on Co and 1.4 eV on Ti), from the harmonic vibrations at Γ and the Born charges, with those charges from Berry phases, and with the electronic permittivity in HSE06", "program": "dft", "known_error": "In our tests of r²SCAN on 200 measured infrared and Raman lines of 41 crystals, half of the frequencies were within 1.6% and nine in ten within 7%, soft ones worst, but no intensity was compared with a measurement; none of those tests was on a magnet."}, "notes": ["In our tests HSE06's electronic permittivity was 5% below the measured one in MnO, and 7 to 25% below PBEsol+U's in four oxides.", "By symmetry, the optical modes are 36Ag, seen in Raman spectra alone; and 33Au, seen in infrared spectra alone.", "Only a few kinds of bond are examined in naming a mode's motion, so it may also stretch others.", "The lines are at their harmonic, transverse frequencies. Stability away from Γ wasn't calculated. Intensities are areas, averaged over directions and for a mole of the formula as it's written. A relative one has the largest as 100, and is null where symmetry forbids the line. Only the main shares of the kinetic energy are given.", "The remaining notes are on the crystal's structure and ground state.", "In our tests on oxides, the gap in r²SCAN with a U missed measured ones by 0.5 eV on average, and was about as often too wide as too narrow.", "r²SCAN+U can choose the wrong magnetic order, or give one to a crystal that really has none.", "With a U, an order of the d orbitals can distort a crystal far more than it really does."], "structure": {"cell": {"a": 4.857, "b": 5.846, "c": 9.832, "alpha": 90.08, "beta": 90.81, "gamma": 90.38}, "sites": [["Co", "2i", 0.0504, 0.2489, 0.2732], ["Ti", "2i", 0.4535, 0.2497, 0.7739], ["P", "2i", 0.1275, 0.7496, 0.4057], ["P", "2i", 0.4243, 0.7503, 0.9061], ["O", "2i", 0.1622, 0.7469, 0.5564], ["O", "2i", 0.1769, 0.2474, 0.6373], ["O", "2i", 0.2689, 0.2453, 0.1063], ["O", "2i", 0.2782, 0.5499, 0.3312], ["O", "2i", 0.2798, 0.9581, 0.8352], ["O", "2i", 0.2833, 0.9498, 0.3333], ["O", "2i", 0.2841, 0.5423, 0.8315], ["O", "2i", 0.3471, 0.7465, 0.0578]], "relaxed_in": "r²SCAN+U (U = 2.3 eV on Co and 1.4 eV on Ti)", "starting_structure": "a calculated one from the Materials Project"}, "values": {"infrared_active_lines": 33, "strongest_line_cm-1": 989, "its_intensity_km_per_mol": 2376, "total_intensity_km_per_mol": 12308, "highest_polar_longitudinal_frequency_cm-1": 1300, "lines": [{"frequency_cm-1": 71, "symmetry": "Ag", "relative_intensity": null, "raman_active": true, "kinetic_energy": "O 45%, Co 20%, P 19%"}, {"frequency_cm-1": 92, "symmetry": "Ag", "relative_intensity": null, "raman_active": true, "kinetic_energy": "Co 63%, O 16%"}, {"frequency_cm-1": 128, "symmetry": "Au", "relative_intensity": 5, "raman_active": false, "kinetic_energy": "Co 57%, O 25%"}, {"frequency_cm-1": 131, "symmetry": "Ag", "relative_intensity": null, "raman_active": true, "kinetic_energy": "O 55%, Co 26%"}, {"frequency_cm-1": 138, "symmetry": "Ag", "relative_intensity": null, "raman_active": true, "kinetic_energy": "Co 45%, O 34%"}, {"frequency_cm-1": 151, "symmetry": "Ag", "relative_intensity": null, "raman_active": true, "kinetic_energy": "O 48%, Co 35%"}, {"frequency_cm-1": 154, "symmetry": "Au", "relative_intensity": 0, "raman_active": false, "kinetic_energy": "O 40%, Co 35%, P 20%"}, {"frequency_cm-1": 158, "symmetry": "Au", "relative_intensity": 4, "raman_active": false, "kinetic_energy": "Co 42%, O 39%"}, {"frequency_cm-1": 169, "symmetry": "Au", "relative_intensity": 10, "raman_active": false, "kinetic_energy": "O 53%, Co 24%, P 17%"}, {"frequency_cm-1": 172, "symmetry": "Ag", "relative_intensity": null, "raman_active": true, "kinetic_energy": "O 98%", "motion": "turns PO₄ groups"}, {"frequency_cm-1": 184, "symmetry": "Ag", "relative_intensity": null, "raman_active": true, "kinetic_energy": "O 47%, Co 29%, P 19%", "motion": "shifts PO₄ groups"}, {"frequency_cm-1": 198, "symmetry": "Ag", "relative_intensity": null, "raman_active": true, "kinetic_energy": "O 53%, Ti 20%, P 19%", "motion": "shifts PO₄ groups"}, {"frequency_cm-1": 202, "symmetry": "Au", "relative_intensity": 0, "raman_active": false, "kinetic_energy": "O 92%", "motion": "turns PO₄ groups"}, {"frequency_cm-1": 210, "symmetry": "Ag", "relative_intensity": null, "raman_active": true, "kinetic_energy": "O 68%, P 18%"}, {"frequency_cm-1": 210, "symmetry": "Au", "relative_intensity": 0, "raman_active": false, "kinetic_energy": "O 63%, Co 21%"}, {"frequency_cm-1": 221, "symmetry": "Ag", "relative_intensity": null, "raman_active": true, "kinetic_energy": "O 61%, P 33%", "motion": "shifts PO₄ groups"}, {"frequency_cm-1": 242, "symmetry": "Ag", "relative_intensity": null, "raman_active": true, "kinetic_energy": "O 64%, Ti 34%"}, {"frequency_cm-1": 244, "symmetry": "Au", "relative_intensity": 2, "raman_active": false, "kinetic_energy": "O 78%, Ti 16%", "motion": "turns PO₄ groups"}, {"frequency_cm-1": 264, "symmetry": "Ag", "relative_intensity": null, "raman_active": true, "kinetic_energy": "O 68%, Ti 15%"}, {"frequency_cm-1": 277, "symmetry": "Au", "relative_intensity": 0, "raman_active": false, "kinetic_energy": "O 93%", "motion": "turns PO₄ groups"}, {"frequency_cm-1": 293, "symmetry": "Au", "relative_intensity": 1, "raman_active": false, "kinetic_energy": "O 65%, Ti 16%", "motion": "turns PO₄ groups"}, {"frequency_cm-1": 299, "symmetry": "Ag", "relative_intensity": null, "raman_active": true, "kinetic_energy": "O 49%, Co 25%, Ti 17%"}, {"frequency_cm-1": 303, "symmetry": "Au", "relative_intensity": 2, "raman_active": false, "kinetic_energy": "O 58%, P 33%", "motion": "shifts PO₄ groups"}, {"frequency_cm-1": 310, "symmetry": "Ag", "relative_intensity": null, "raman_active": true, "kinetic_energy": "O 96%", "motion": "turns PO₄ groups"}, {"frequency_cm-1": 312, "symmetry": "Au", "relative_intensity": 6, "raman_active": false, "kinetic_energy": "O 64%, Ti 22%"}, {"frequency_cm-1": 314, "symmetry": "Au", "relative_intensity": 8, "raman_active": false, "kinetic_energy": "O 92%", "motion": "turns PO₄ groups"}, {"frequency_cm-1": 323, "symmetry": "Au", "relative_intensity": 17, "raman_active": false, "kinetic_energy": "O 68%, Ti 29%"}, {"frequency_cm-1": 335, "symmetry": "Ag", "relative_intensity": null, "raman_active": true, "kinetic_energy": "O 78%"}, {"frequency_cm-1": 347, "symmetry": "Ag", "relative_intensity": null, "raman_active": true, "kinetic_energy": "O 79%, Ti 17%"}, {"frequency_cm-1": 364, "symmetry": "Ag", "relative_intensity": null, "raman_active": true, "kinetic_energy": "O 98%", "motion": "bends PO₄ groups"}, {"frequency_cm-1": 374, "symmetry": "Ag", "relative_intensity": null, "raman_active": true, "kinetic_energy": "O 59%, Ti 21%"}, {"frequency_cm-1": 377, "symmetry": "Au", "relative_intensity": 2, "raman_active": false, "kinetic_energy": "O 96%", "motion": "bends PO₄ groups"}, {"frequency_cm-1": 386, "symmetry": "Au", "relative_intensity": 21, "raman_active": false, "kinetic_energy": "O 50%, Ti 27%, Co 18%"}, {"frequency_cm-1": 410, "symmetry": "Au", "relative_intensity": 40, "raman_active": false, "kinetic_energy": "Ti 54%, O 44%"}, {"frequency_cm-1": 414, "symmetry": "Ag", "relative_intensity": null, "raman_active": true, "kinetic_energy": "O 50%, Ti 39%"}, {"frequency_cm-1": 414, "symmetry": "Ag", "relative_intensity": null, "raman_active": true, "kinetic_energy": "O 74%, Ti 21%", "motion": "stretches Ti–O"}, {"frequency_cm-1": 442, "symmetry": "Au", "relative_intensity": 8, "raman_active": false, "kinetic_energy": "O 99%", "motion": "bends PO₄ groups"}, {"frequency_cm-1": 474, "symmetry": "Ag", "relative_intensity": null, "raman_active": true, "kinetic_energy": "O 91%", "motion": "bends PO₄ groups"}, {"frequency_cm-1": 500, "symmetry": "Ag", "relative_intensity": null, "raman_active": true, "kinetic_energy": "O 87%", "motion": "bends PO₄ groups"}, {"frequency_cm-1": 508, "symmetry": "Au", "relative_intensity": 12, "raman_active": false, "kinetic_energy": "O 84%", "motion": "bends PO₄ groups"}, {"frequency_cm-1": 515, "symmetry": "Au", "relative_intensity": 2, "raman_active": false, "kinetic_energy": "O 56%, P 35%", "motion": "bends PO₄ groups"}, {"frequency_cm-1": 523, "symmetry": "Au", "relative_intensity": 14, "raman_active": false, "kinetic_energy": "O 95%", "motion": "bends PO₄ groups"}, {"frequency_cm-1": 541, "symmetry": "Au", "relative_intensity": 17, "raman_active": false, "kinetic_energy": "O 78%, P 17%", "motion": "bends PO₄ groups"}, {"frequency_cm-1": 565, "symmetry": "Ag", "relative_intensity": null, "raman_active": true, "kinetic_energy": "O 80%, P 20%", "motion": "bends PO₄ groups"}, {"frequency_cm-1": 574, "symmetry": "Ag", "relative_intensity": null, "raman_active": true, "kinetic_energy": "O 71%, P 21%", "motion": "bends PO₄ groups"}, {"frequency_cm-1": 577, "symmetry": "Au", "relative_intensity": 2, "raman_active": false, "kinetic_energy": "O 77%, P 20%", "motion": "bends PO₄ groups"}, {"frequency_cm-1": 579, "symmetry": "Ag", "relative_intensity": null, "raman_active": true, "kinetic_energy": "O 70%, P 23%", "motion": "bends PO₄ groups"}, {"frequency_cm-1": 608, "symmetry": "Au", "relative_intensity": 5, "raman_active": false, "kinetic_energy": "O 63%, P 25%", "motion": "bends PO₄ groups"}, {"frequency_cm-1": 610, "symmetry": "Ag", "relative_intensity": null, "raman_active": true, "kinetic_energy": "O 66%, P 25%", "motion": "bends PO₄ groups"}, {"frequency_cm-1": 633, "symmetry": "Au", "relative_intensity": 19, "raman_active": false, "kinetic_energy": "O 72%, P 26%", "motion": "bends PO₄ groups"}, {"frequency_cm-1": 641, "symmetry": "Ag", "relative_intensity": null, "raman_active": true, "kinetic_energy": "O 74%, P 23%", "motion": "bends PO₄ groups"}, {"frequency_cm-1": 664, "symmetry": "Au", "relative_intensity": 14, "raman_active": false, "kinetic_energy": "O 62%, P 29%", "motion": "bends PO₄ groups"}, {"frequency_cm-1": 685, "symmetry": "Ag", "relative_intensity": null, "raman_active": true, "kinetic_energy": "O 67%, P 25%", "motion": "bends PO₄ groups"}, {"frequency_cm-1": 894, "symmetry": "Au", "relative_intensity": 73, "raman_active": false, "kinetic_energy": "O 62%, P 38%", "motion": "stretches P–O antisymmetrically"}, {"frequency_cm-1": 903, "symmetry": "Ag", "relative_intensity": null, "raman_active": true, "kinetic_energy": "O 59%, P 41%", "motion": "stretches P–O antisymmetrically"}, {"frequency_cm-1": 926, "symmetry": "Au", "relative_intensity": 10, "raman_active": false, "kinetic_energy": "O 61%, P 38%", "motion": "stretches P–O antisymmetrically"}, {"frequency_cm-1": 933, "symmetry": "Ag", "relative_intensity": null, "raman_active": true, "kinetic_energy": "O 59%, P 39%", "motion": "stretches P–O antisymmetrically"}, {"frequency_cm-1": 943, "symmetry": "Ag", "relative_intensity": null, "raman_active": true, "kinetic_energy": "O 66%, P 33%", "motion": "stretches P–O antisymmetrically"}, {"frequency_cm-1": 948, "symmetry": "Au", "relative_intensity": 16, "raman_active": false, "kinetic_energy": "O 92%", "motion": "stretches P–O"}, {"frequency_cm-1": 956, "symmetry": "Au", "relative_intensity": 11, "raman_active": false, "kinetic_energy": "O 86%", "motion": "stretches P–O"}, {"frequency_cm-1": 963, "symmetry": "Ag", "relative_intensity": null, "raman_active": true, "kinetic_energy": "O 73%, P 26%", "motion": "stretches P–O"}, {"frequency_cm-1": 980, "symmetry": "Ag", "relative_intensity": null, "raman_active": true, "kinetic_energy": "O 93%", "motion": "stretches P–O"}, {"frequency_cm-1": 989, "symmetry": "Au", "relative_intensity": 100, "raman_active": false, "kinetic_energy": "O 69%, P 31%", "motion": "stretches P–O antisymmetrically"}, {"frequency_cm-1": 1029, "symmetry": "Ag", "relative_intensity": null, "raman_active": true, "kinetic_energy": "O 83%, P 16%", "motion": "stretches P–O"}, {"frequency_cm-1": 1069, "symmetry": "Au", "relative_intensity": 53, "raman_active": false, "kinetic_energy": "O 73%, P 27%", "motion": "stretches P–O antisymmetrically"}, {"frequency_cm-1": 1144, "symmetry": "Ag", "relative_intensity": null, "raman_active": true, "kinetic_energy": "O 62%, P 38%", "motion": "stretches P–O antisymmetrically"}, {"frequency_cm-1": 1148, "symmetry": "Au", "relative_intensity": 26, "raman_active": false, "kinetic_energy": "O 61%, P 38%", "motion": "stretches P–O antisymmetrically"}, {"frequency_cm-1": 1190, "symmetry": "Ag", "relative_intensity": null, "raman_active": true, "kinetic_energy": "O 60%, P 40%", "motion": "stretches P–O antisymmetrically"}, {"frequency_cm-1": 1262, "symmetry": "Au", "relative_intensity": 16, "raman_active": false, "kinetic_energy": "O 59%, P 40%", "motion": "stretches P–O antisymmetrically"}]}, "ground_state": {"method": "r²SCAN+U", "program": "dft", "energy_above_hull_meV_per_atom": 34, "magnetic_order": "antiferromagnetic"}, "notes_on_the_results": {"notes": ["The Born charges, as means over directions and each element's atoms, are 2.50 for Co, 4.88 for Ti, 4.03 for P and −1.93 for O. A line's dipole needn't follow from the mean Born charges, since their principal values run from 2.39 to 4.84 for P and from −4.59 to −0.92 for O.", "The remaining notes are on the crystal's structure and ground state.", "The crystal's structure is within 0.1 Å of space group P2_1/m.", "The crystal's relaxation began in space group P2_1/m with 24 atoms in the primitive cell, and didn't keep that symmetry."]}, "run_times": {"this_property": ["r²SCAN+U finite-difference Γ-point phonons with their ground state (48 atoms, 32 k-points, spin-polarised): 2.4 h on 16 vCPUs (Intel Xeon).", "r²SCAN+U single point with Berry-phase polarisation, 73 runs (48 atoms, 48 k-points, spin-polarised): 45 s to 4.0 min each on 16 vCPUs, summing to 2.9 h.", "HSE06 single point (48 atoms, 8 k-points, spin-polarised): 35 min on 16 vCPUs (Intel Xeon).", "HSE06 DFPT permittivity and Born charges with their ground state (48 atoms, 8 k-points, further k-points of its own for the field's response, spin-polarised): 10 min on 32 vCPUs (AMD EPYC).", "Together these used 100 vCPU-hours."]}}